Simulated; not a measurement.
{"material": "amorphous SiO₂/largely crystalline HfO₂ with an oxide layer of 75% Be and 25% Sc", "family": "dipole layers between amorphous silica and largely crystalline hafnia", "design": {"dopant": "Sc", "codopant": "Be", "share": 75}, "added_cations_1e14_per_cm2": {"Be": 5.44, "Sc": 1.81}, "method": "Learned potentials made this structure. NEP89 quenched the two films, and PET-MAD relaxed them, and then, with every mass set to 25 u, melted the middle of the stack at 5000 K, held it at 3200 K for 4.5 ps, cooled it to 1400 K in 9 ps and then to 100 K, and relaxed it. r²SCAN at 500 eV (PAW, Γ point, dipole correction) then relaxed it for up to 12 steps, towards 0.12 eV/Å. Atoms tagged 0 stayed where the potentials put them, and those tagged 2 moved as one body. The undoped stacks' and crystalline oxides' values were calculated beforehand in the DFT code, with the same PAW files. A threshold shift is the vacuum step of a blank, which is the same stack with a layer of HfO₂, less this stack's.", "check_against_measurements": "This method missed its check: for six elements, differences between mean shifts were 0.32 V off, where 0.25 was allowed and predicting no change gives 0.44. That supports a large change's direction, and not its size. The other quantities are unchecked. No measured shift was compared for Be. Measured with Sc alone, in other stacks: −0.05 V for a whole film of its oxide, with fixed charge taken out (Adachi et al., ECS Transactions 11(4), 157, 2007).", "limits": "There is no silicon channel, gate metal or fixed charge, and the layer was put at the interface by hand. The potentials have no explicit long-range electrostatics. PET-MAD's energies favour large dipoles more than r²SCAN's do, so it probably exaggerates differences between layers. The slab's free faces can set its gap. The melt's height is fixed by an assumed volume for each oxide, which the added thickness mostly repeats.", "note": "This is one small glass. Its step scatters from glass to glass by 0.6 to 1.2 V, depending on the layer, so only the mean of many is a prediction. A state's shares are as the DFT code divides it among the atoms, and another division would give other shares.", "zero_of_the_shifts": "The blank only adds HfO₂ to HfO₂, which should shift nothing, yet its vacuum step lies 0.26 ± 0.05 V from that of the stack with no layer, for an unknown cause. So the zero of these shifts is unsure by about that much, and those from the blank were mostly more negative than the measured ones.", "threshold_shift_of_all_cells_V": {"mean": 0.051, "standard_error": 0.065, "cells": 128, "mean_from_the_stack_with_no_layer": 0.316}, "r2SCAN": {"vacuum_step_hafnia_less_silica_eV": -0.615, "slab_gap_eV": 4.267, "highest_filled_state_shares": {"O": 0.95, "Si": 0.0, "Hf": 0.05, "Be": 0.0, "Sc": 0.0}, "lowest_empty_state_shares": {"O": 0.57, "Si": 0.37, "Hf": 0.0, "Be": 0.0, "Sc": 0.06}, "threshold_shift_V": -0.75, "largest_force_left_eV_per_angstrom": 0.106, "dopants": {"Be": {"effective_coordination_number": 2.92, "oxygen_bond_angstrom": 1.537, "share_of_its_oxygens_on_Si": 0.54, "share_of_its_oxygens_on_Hf": 0.38}, "Sc": {"effective_coordination_number": 4.07, "oxygen_bond_angstrom": 2.057, "share_of_its_oxygens_on_Si": 0.78, "share_of_its_oxygens_on_Hf": 0.33}}, "Si_O_Si_bridges": 39, "oxygens_on_one_Si": 17, "O_O_bonds": 0}, "structure_from_the_learned_potentials": {"cell_angstrom": [10.5, 10.5, 28.0], "elements": "O O O O O Si Si O Si Si Si Si O O O O O O Si O O O Si O Si Si O Si Si O O O O O O Si O O O O Si O O O O Si Si Si O O O Si Si Si O O O O O O O Si O O O Si O O Si Si O O Hf O O O Hf Hf O O O O Hf O O Hf O O Hf O Hf O O O Hf O O O O O Hf Hf O O O O O O O Hf O O O O O O O Hf Hf Hf Hf O O O O O Hf O O Hf Hf O O Hf Hf O O Hf Hf O Hf Hf O O Be O O Be Be O Be Be O O O Sc O Sc O O Be", "tags": "00011101110100101100001110110011101000110001010010101100001001111000111112211211212111211122221112222112222221121112112221112222221211211211122111111111111111111", "positions_angstrom": [[0.65, 7.372, 8.636], [7.923, 1.244, 8.864], [8.606, 9.774, 5.851], [1.173, 4.012, 13.201], [2.284, 8.849, 12.689], [7.652, 6.899, 10.061], [7.054, 9.508, 6.294], [6.456, 7.646, 10.789], [8.629, 2.658, 9.014], [4.855, 3.745, 11.896], [3.577, 5.791, 7.226], [4.408, 10.36, 15.445], [9.646, 9.429, 8.159], [1.666, 3.479, 5.299], [8.979, 7.846, 10.143], [0.365, 2.667, 7.397], [10.438, 6.255, 12.225], [0.338, 1.761, 14.057], [6.63, 6.561, 7.029], [2.725, 1.775, 6.921], [2.504, 6.864, 6.627], [7.392, 6.573, 8.474], [1.072, 3.128, 14.551], [0.695, 9.247, 10.359], [6.571, 0.037, 13.25], [6.426, 0.661, 8.602], [5.579, 0.677, 9.916], [7.599, 4.665, 12.112], [10.016, 9.482, 6.591], [9.395, 3.806, 5.526], [9.45, 2.793, 10.305], [7.99, 5.461, 10.744], [5.838, 0.154, 14.697], [0.58, 0.2, 6.408], [5.255, 10.456, 12.276], [1.262, 1.297, 7.41], [8.175, 3.65, 7.84], [7.003, 2.709, 5.6], [6.455, 3.575, 11.666], [4.387, 4.791, 10.726], [0.353, 3.848, 6.251], [1.536, 0.612, 8.839], [5.041, 6.431, 7.318], [0.956, 0.899, 11.671], [3.737, 4.37, 6.48], [3.2, 7.642, 12.227], [5.783, 1.675, 5.909], [3.136, 2.977, 5.915], [8.8, 3.831, 12.781], [4.432, 2.27, 5.182], [3.027, 0.122, 14.644], [7.929, 3.869, 6.253], [3.094, 5.597, 10.224], [1.574, 0.102, 10.387], [6.676, 9.743, 7.867], [6.801, 7.912, 6.124], [5.627, 1.62, 7.544], [6.175, 0.134, 5.468], [6.931, 5.719, 13.176], [0.434, 5.36, 6.867], [0.163, 8.031, 6.174], [10.213, 8.466, 9.357], [3.172, 10.488, 10.668], [4.178, 2.288, 11.552], [7.213, 9.021, 13.055], [0.928, 6.899, 7.08], [2.892, 5.455, 8.658], [7.207, 5.324, 6.142], [4.51, 0.772, 11.114], [1.206, 5.324, 12.277], [1.765, 4.907, 10.838], [2.476, 6.284, 12.964], [10.343, 2.36, 17.487], [1.473, 0.143, 20.805], [10.217, 8.248, 22.815], [6.482, 6.954, 15.278], [6.885, 7.66, 17.148], [3.22, 1.56, 21.288], [1.441, 8.72, 17.118], [10.305, 1.315, 19.204], [6.722, 0.19, 22.76], [4.518, 0.887, 16.773], [10.218, 6.808, 21.291], [6.484, 9.339, 18.265], [4.265, 3.921, 17.498], [8.328, 5.216, 18.756], [4.969, 7.923, 21.001], [4.467, 8.914, 16.163], [1.544, 10.286, 18.645], [6.695, 1.176, 19.197], [4.97, 9.396, 22.39], [8.481, 5.395, 20.805], [3.22, 0.191, 22.761], [8.466, 7.921, 21.003], [3.129, 2.412, 17.066], [3.242, 1.318, 19.091], [3.268, 6.592, 15.399], [6.716, 8.249, 22.818], [4.969, 2.674, 20.998], [6.721, 5.439, 22.76], [4.97, 4.146, 22.388], [1.272, 5.144, 18.783], [8.556, 8.949, 17.006], [10.222, 5.44, 22.765], [3.22, 5.441, 22.763], [3.22, 8.251, 22.816], [8.481, 0.143, 20.805], [1.472, 5.393, 20.806], [10.222, 0.189, 22.763], [10.157, 7.834, 17.545], [1.004, 6.125, 17.085], [8.47, 2.672, 21.003], [3.056, 6.291, 18.987], [10.204, 6.592, 19.213], [0.61, 6.304, 14.711], [1.469, 7.921, 21.004], [5.058, 6.713, 17.422], [3.239, 7.664, 17.206], [3.218, 6.811, 21.29], [6.717, 6.81, 21.291], [1.47, 9.396, 22.39], [4.722, 7.616, 12.836], [6.772, 4.118, 18.525], [1.385, 1.043, 17.079], [4.974, 0.147, 20.805], [10.222, 2.999, 22.812], [8.47, 9.395, 22.39], [6.718, 3.0, 22.814], [1.472, 2.672, 21.001], [1.472, 4.145, 22.39], [1.296, 10.421, 13.505], [3.222, 2.999, 22.815], [10.197, 9.327, 18.897], [5.113, 5.196, 18.682], [6.719, 1.562, 21.289], [9.91, 4.044, 18.542], [8.728, 1.312, 17.128], [8.473, 4.145, 22.39], [4.989, 0.116, 18.698], [3.391, 9.226, 18.677], [8.36, 10.5, 18.526], [10.221, 1.558, 21.288], [4.971, 5.396, 20.804], [1.717, 3.395, 18.088], [10.093, 6.686, 13.624], [6.838, 6.682, 19.15], [8.847, 7.365, 14.094], [0.422, 5.361, 15.882], [6.139, 8.098, 12.174], [2.499, 2.945, 15.25], [2.092, 6.478, 14.501], [8.767, 8.797, 13.572], [10.064, 9.606, 13.642], [7.732, 1.074, 12.879], [8.557, 6.394, 17.127], [4.938, 6.048, 14.253], [0.114, 3.83, 15.718], [9.392, 2.044, 12.393], [4.528, 4.338, 13.344], [3.175, 7.173, 10.675], [7.542, 6.654, 14.233]]}, "structure_after_r2SCAN": {"cell_angstrom": [10.5, 10.5, 28.0], "elements": "O O O O O Si Si O Si Si Si Si O O O O O O Si O O O Si O Si Si O Si Si O O O O O O Si O O O O Si O O O O Si Si Si O O O Si Si Si O O O O O O O Si O O O Si O O Si Si O O Hf O O O Hf Hf O O O O Hf O O Hf O O Hf O Hf O O O Hf O O O O O Hf Hf O O O O O O O Hf O O O O O O O Hf Hf Hf Hf O O O O O Hf O O Hf Hf O O Hf Hf O O Hf Hf O Hf Hf O O Be O O Be Be O Be Be O O O Sc O Sc O O Be", "tags": "00011101110100101100001110110011101000110001010010101100001001111000111112211211212111211122221112222112222221121112112221112222221211211211122111111111111111111", "positions_angstrom": [[0.65, 7.372, 8.636], [7.923, 1.244, 8.864], [8.606, 9.774, 5.851], [1.189, 3.98, 13.253], [2.284, 8.856, 12.632], [7.638, 6.9, 10.071], [7.054, 9.508, 6.294], [6.455, 7.659, 10.813], [8.614, 2.664, 9.029], [4.834, 3.71, 11.933], [3.577, 5.791, 7.226], [4.322, 10.268, 15.538], [9.646, 9.429, 8.159], [1.666, 3.479, 5.299], [8.975, 7.834, 10.14], [0.365, 2.667, 7.397], [10.378, 6.191, 12.29], [0.281, 1.721, 14.045], [6.63, 6.561, 7.029], [2.725, 1.775, 6.921], [2.504, 6.864, 6.627], [7.392, 6.573, 8.474], [1.016, 3.072, 14.589], [0.699, 9.243, 10.346], [6.514, -0.023, 13.319], [6.426, 0.661, 8.602], [5.602, 0.704, 9.932], [7.571, 4.672, 12.153], [10.016, 9.482, 6.591], [9.395, 3.806, 5.526], [9.411, 2.775, 10.338], [7.955, 5.467, 10.777], [5.722, 0.08, 14.737], [0.58, 0.2, 6.408], [5.262, 10.342, 12.259], [1.262, 1.297, 7.41], [8.175, 3.65, 7.84], [7.003, 2.709, 5.6], [6.435, 3.58, 11.702], [4.335, 4.684, 10.714], [0.353, 3.848, 6.251], [1.536, 0.612, 8.839], [5.041, 6.431, 7.318], [0.975, 0.874, 11.672], [3.737, 4.37, 6.48], [3.177, 7.611, 12.236], [5.783, 1.675, 5.909], [3.136, 2.977, 5.915], [8.767, 3.812, 12.809], [4.432, 2.27, 5.182], [2.94, -0.001, 14.729], [7.929, 3.869, 6.253], [3.069, 5.545, 10.236], [1.593, 0.089, 10.385], [6.676, 9.743, 7.867], [6.801, 7.912, 6.124], [5.627, 1.62, 7.544], [6.175, 0.134, 5.468], [6.904, 5.707, 13.23], [0.434, 5.36, 6.867], [0.163, 8.031, 6.174], [10.208, 8.462, 9.356], [3.198, 10.476, 10.631], [4.207, 2.217, 11.659], [7.18, 8.97, 13.13], [0.928, 6.899, 7.08], [2.892, 5.455, 8.658], [7.207, 5.324, 6.142], [4.53, 0.729, 11.134], [1.167, 5.286, 12.315], [1.724, 4.898, 10.863], [2.412, 6.29, 12.991], [10.174, 2.248, 17.563], [1.288, 0.01, 20.897], [10.032, 8.115, 22.907], [6.396, 6.938, 15.333], [6.716, 7.569, 17.248], [3.035, 1.426, 21.38], [1.292, 8.605, 17.223], [10.106, 1.212, 19.276], [6.537, 0.056, 22.851], [4.398, 0.802, 16.855], [10.033, 6.675, 21.383], [6.329, 9.217, 18.404], [4.073, 3.792, 17.657], [8.16, 5.116, 18.84], [4.784, 7.789, 21.093], [4.399, 8.835, 16.292], [1.389, 10.166, 18.735], [6.524, 1.067, 19.286], [4.785, 9.263, 22.482], [8.296, 5.261, 20.897], [3.034, 0.057, 22.853], [8.281, 7.787, 21.095], [2.964, 2.287, 17.179], [3.062, 1.18, 19.172], [3.186, 6.583, 15.433], [6.531, 8.115, 22.91], [4.784, 2.541, 21.09], [6.536, 5.306, 22.852], [4.785, 4.012, 22.48], [1.105, 5.032, 18.863], [8.392, 8.857, 17.114], [10.037, 5.306, 22.857], [3.035, 5.308, 22.855], [3.035, 8.117, 22.907], [8.296, 0.009, 20.897], [1.287, 5.26, 20.898], [10.037, 0.055, 22.855], [9.992, 7.74, 17.643], [0.873, 6.027, 17.17], [8.285, 2.538, 21.095], [2.891, 6.193, 19.078], [10.036, 6.475, 19.299], [0.559, 6.236, 14.771], [1.284, 7.788, 21.096], [4.905, 6.562, 17.464], [3.107, 7.56, 17.305], [3.033, 6.677, 21.382], [6.532, 6.676, 21.383], [1.285, 9.262, 22.482], [4.69, 7.578, 12.864], [6.608, 4.02, 18.608], [1.219, 0.925, 17.168], [4.789, 0.014, 20.896], [10.036, 2.865, 22.904], [8.285, 9.261, 22.482], [6.533, 2.867, 22.906], [1.287, 2.538, 21.093], [1.287, 4.011, 22.482], [1.261, 10.376, 13.504], [3.037, 2.866, 22.906], [10.039, 9.216, 18.996], [4.953, 5.086, 18.78], [6.534, 1.428, 21.381], [9.736, 3.948, 18.579], [8.567, 1.198, 17.188], [8.288, 4.012, 22.481], [4.838, -0.004, 18.788], [3.24, 9.102, 18.764], [8.201, 10.411, 18.611], [10.036, 1.425, 21.38], [4.786, 5.262, 20.896], [1.536, 3.274, 18.179], [10.033, 6.614, 13.694], [6.653, 6.571, 19.243], [8.807, 7.326, 14.184], [0.349, 5.281, 15.936], [6.1, 8.092, 12.202], [2.411, 2.822, 15.331], [2.026, 6.455, 14.53], [8.732, 8.747, 13.627], [10.035, 9.554, 13.627], [7.659, 1.039, 12.963], [8.384, 6.309, 17.219], [4.878, 6.032, 14.316], [0.041, 3.757, 15.746], [9.316, 2.016, 12.436], [4.472, 4.346, 13.353], [3.19, 7.112, 10.695], [7.478, 6.646, 14.305]]}, "run_times": ["melt and quench of 2 cells with the learned potential PET-MAD, 64 runs (161 atoms): 1,920 to 4,810 s each on 4 vCPUs (AMD EPYC, Intel Xeon).", "r²SCAN relaxation, 128 runs (161 atoms): 111 to 1,269 s each on 16 vCPUs (AMD EPYC, Intel Xeon).", "HSE06 single point, 4 runs (161 atoms): 605 to 812 s each on 16 vCPUs (AMD EPYC, Intel Xeon)."]}